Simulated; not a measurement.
{"material": "ZrH on AlP(001)", "family": "metallic compounds on III–V and II–VI semiconductors", "design": {"semiconductor": "AlP", "face": "(001)", "contact": "ZrH"}, "name": "ZrH on AlP(001)", "semiconductor": "AlP", "semiconductor_face": "(001)", "contact": "ZrH", "contact_structure": "relaxed from COD 1540981", "contact_space_group": "P4_2/mmc", "spin": "none, so any magnetic order is left out", "terminating_element": null, "segregated_element": null, "method": "Periodic cells of alternating semiconductor and contact, each with two interfaces and its own orientation of the contact, which takes the strain. The learned potential PET-MAD chose each cell's endings and arrangement. Our DFT code then relaxed all but the semiconductor's middle in r²SCAN (PAW, 480 eV). A barrier joins r²SCAN's Fermi level to the bulk's HSE06 band edges through the electrostatic potential in that middle, with spin–orbit coupling in the valence edge. It and the interface energy are means of the cell's two interfaces. The interface energy is against the bulk semiconductor and the strained contact, whose strain energy is the learned potential's, at the chemical potentials given, and against the pure element for any added atoms. A relaxation has settled once its forces are under 0.12 eV/Å and the next step promises under 0.03 eV, or once they are under 0.35 eV/Å and two steps have gained under 0.03 eV.", "check_against_measurements": {"summary": "This method failed its comparison with measurements on such contacts. Against 47 published barriers of cleanly laid contacts on III–V crystals, nearly all pure metals and two on an antimony-covered face, it was 0.30 eV off (root mean square), and 0.19 eV too low on average. The difference between two contacts on one crystal was 0.22 eV off, which is worse than the 0.17 eV of predicting none, though the difference between two semiconductors under one metal did beat that. These compounds, the ordered alloys and interface energies are unchecked. So these values are this method's, and aren't known to be a real contact's.", "properties": {}}, "notes": ["every interface is clean and at 0 K; the search lets the outer 3 to 4 Å of each crystal mix, which for a reactive metal can take up most or all of the contact, as that may be only 11 Å thick", "the search is short and can miss the lowest arrangement, and the barriers have no image lowering or band bending", "the k-mesh is shifted to leave out the zone's centre, so states at a band's very edge aren't sampled; a negative barrier means that the Fermi level lies in the band, and its size is rough", "VASP supplied the band edges' small steps from the k-mesh to the true extrema, and the spin–orbit shift"], "caution": "Some of these results are doubtful; see the notes after them.", "electron_barrier_eV": 0.45, "hole_barrier_eV": 1.81, "hse06_band_gap_eV": 2.26, "interface_energy_J_per_m2": -0.38, "values_are": "means over the cells", "cells_without_a_result": 0, "barrier_standard_error_eV": 0.1, "barrier_standard_error_is": "from the 0.14 eV by which such a contact's cells usually scatter", "chemical_potentials_against_the_elements_eV": {"Al": -0.75, "P": -0.75, "Zr": -0.49, "H": -0.49}, "cells": [{"contact_face": "(001)", "contact_strains_percent": [6.5, 6.5], "area_angstrom2": 59.9, "formula": "H25Al32P37Zr33", "electron_barrier_eV": 0.46, "hole_barrier_eV": 1.8, "interface_energy_J_per_m2": -0.38, "rough_electron_barriers_at_the_semiconductors_upper_and_lower_faces_from_the_field_in_its_middle_eV": [0.4, 0.51], "depth_of_the_deepest_atom_whose_bonding_differs_from_the_bulks_angstrom": 4.1, "k_mesh": [4, 4, 1], "largest_force_eV_per_angstrom": 0.11, "relaxation_settled": true, "thickest_mixed_layer_angstrom": 2.8, "contact_atoms": 58, "contact_atoms_over_3.6_angstrom_from_the_semiconductors": 31, "structure_from_the_learned_potential": {"lattice_angstrom": [[7.738, 0.0, 0.0], [0.0, 7.738, 0.0], [-3.077, 3.829, 36.535]], "species": ["H", "Zr", "Zr", "Zr", "Zr", "Zr", "H", "H", "H", "H", "Zr", "Zr", "Zr", "Zr", "Zr", "P", "P", "P", "P", "P", "Zr", "Al", "Al", "Al", "Al", "P", "P", "P", "P", "Al", "Al", "Al", "Al", "P", "P", "P", "P", "Al", "Al", "Al", "Al", "P", "P", "P", "P", "Al", "Al", "Al", "Al", "P", "P", "P", "P", "Al", "Al", "Al", "Al", "P", "P", "P", "P", "Al", "Al", "Al", "Al", "P", "P", "P", "P", "Al", "Al", "Al", "Al", "P", "P", "P", "P", "Al", "Zr", "Al", "Al", "Zr", "Al", "P", "P", "P", "Zr", "Zr", "Zr", "P", "Zr", "Zr", "H", "H", "H", "H", "Zr", "Zr", "Zr", "Zr", "Zr", "H", "H", "H", "H", "H", "H", "Zr", "Zr", "Zr", "Zr", "Zr", "H", "H", "H", "H", "H", "Zr", "Zr", "Zr", "Zr", "Zr", "H", "H", "H", "H", "H"], "cartesian_positions_angstrom": [[0.847, 6.234, -15.357], [7.005, 5.446, -14.307], [0.804, 2.374, -14.199], [5.408, 0.845, -14.087], [3.869, 3.88, -14.037], [2.388, 6.961, -14.096], [5.52, 4.708, -13.113], [6.189, 6.894, -13.142], [1.585, 0.85, -13.127], [7.726, 3.928, -13.072], [0.01, 0.005, -12.009], [6.208, 3.158, -11.809], [1.527, 4.649, -11.815], [3.132, 1.567, -11.806], [4.634, 6.201, -11.802], [5.476, 0.803, -11.246], [2.294, 6.98, -11.234], [3.848, 3.887, -11.128], [0.817, 2.212, -10.779], [6.933, 5.584, -10.704], [-0.001, 3.871, -9.065], [2.616, 5.664, -9.141], [5.141, 2.063, -9.13], [2.397, 1.755, -8.867], [5.343, 5.985, -8.827], [5.719, 3.96, -7.509], [2.027, 3.771, -7.518], [1.951, 7.543, -7.628], [5.786, 0.202, -7.612], [3.872, 3.868, -6.061], [3.864, 0.003, -6.21], [0.005, 3.866, -6.074], [0.006, 0.001, -6.245], [3.869, 5.804, -4.788], [3.869, 1.935, -4.788], [0.0, 5.804, -4.788], [0.0, 1.935, -4.788], [5.804, 1.935, -3.42], [5.804, 5.804, -3.42], [1.935, 1.935, -3.42], [1.935, 5.804, -3.42], [5.804, 3.869, -2.052], [5.804, 0.0, -2.052], [1.935, 3.869, -2.052], [1.935, 0.0, -2.052], [0.0, 0.0, -0.684], [0.0, 3.869, -0.684], [3.869, 0.0, -0.684], [3.869, 3.869, -0.684], [0.0, 1.935, 0.684], [0.0, 5.804, 0.684], [3.869, 1.935, 0.684], [3.869, 5.804, 0.684], [1.935, 5.804, 2.052], [1.935, 1.935, 2.052], [5.804, 5.804, 2.052], [5.804, 1.935, 2.052], [1.935, 0.0, 3.42], [1.935, 3.869, 3.42], [5.804, 0.0, 3.42], [5.804, 3.869, 3.42], [3.869, 3.869, 4.788], [3.869, 0.0, 4.788], [7.738, 3.869, 4.788], [7.738, 0.0, 4.788], [3.828, 5.784, 6.174], [3.914, 1.954, 6.187], [7.705, 5.782, 6.19], [7.751, 1.953, 6.145], [1.935, 2.044, 7.481], [1.911, 5.755, 7.544], [5.872, 1.889, 7.554], [5.737, 5.802, 7.544], [2.209, 0.053, 8.706], [5.668, 3.84, 8.902], [6.134, 7.682, 8.946], [1.782, 3.925, 9.213], [4.158, 0.362, 10.17], [0.498, 6.547, 10.375], [3.903, 3.236, 10.339], [7.354, 3.724, 10.541], [1.565, 1.582, 10.718], [6.547, 0.903, 11.536], [2.823, 7.003, 11.852], [7.597, 5.356, 12.553], [4.71, 3.968, 12.515], [3.958, 1.557, 12.968], [5.304, 6.362, 13.038], [2.309, 4.695, 13.068], [1.579, 2.293, 13.121], [6.968, 3.057, 13.371], [0.79, 7.672, 13.512], [4.617, 7.815, 14.319], [1.707, 6.111, 14.476], [3.68, 2.258, 14.863], [7.812, 7.39, 15.468], [4.643, 3.969, 15.347], [7.716, 5.359, 15.459], [6.18, 0.803, 15.522], [3.22, 6.887, 15.614], [1.756, 2.343, 15.622], [5.38, 2.375, 16.652], [4.7, 7.753, 16.728], [1.591, 6.124, 16.635], [6.161, 4.673, 16.609], [3.238, 3.155, 16.745], [0.053, 1.611, 16.598], [5.448, 6.175, 17.842], [2.374, 4.652, 17.833], [7.004, 3.13, 17.746], [3.906, 1.537, 17.905], [0.813, 7.736, 17.688], [4.693, 7.707, 19.001], [1.545, 6.211, 18.923], [6.242, 4.63, 18.974], [3.134, 3.112, 18.996], [0.047, 1.547, 18.89], [6.293, 0.73, 20.088], [3.086, 6.942, 20.094], [0.054, 5.423, 20.127], [4.671, 3.912, 20.126], [1.56, 2.314, 20.092], [4.687, 7.697, 21.178], [1.568, 6.213, 21.312], [6.267, 4.632, 21.264], [3.079, 3.135, 21.241], [0.085, 1.494, 21.297]]}, "structure_relaxed_in_r2scan": {"lattice_angstrom": [[7.738, 0.0, 0.0], [0.0, 7.738, 0.0], [-3.105, 3.878, 36.537]], "species": ["H", "Zr", "Zr", "Zr", "Zr", "Zr", "H", "H", "H", "H", "Zr", "Zr", "Zr", "Zr", "Zr", "P", "P", "P", "P", "P", "Zr", "Al", "Al", "Al", "Al", "P", "P", "P", "P", "Al", "Al", "Al", "Al", "P", "P", "P", "P", "Al", "Al", "Al", "Al", "P", "P", "P", "P", "Al", "Al", "Al", "Al", "P", "P", "P", "P", "Al", "Al", "Al", "Al", "P", "P", "P", "P", "Al", "Al", "Al", "Al", "P", "P", "P", "P", "Al", "Al", "Al", "Al", "P", "P", "P", "P", "Al", "Zr", "Al", "Al", "Zr", "Al", "P", "P", "P", "Zr", "Zr", "Zr", "P", "Zr", "Zr", "H", "H", "H", "H", "Zr", "Zr", "Zr", "Zr", "Zr", "H", "H", "H", "H", "H", "H", "Zr", "Zr", "Zr", "Zr", "Zr", "H", "H", "H", "H", "H", "Zr", "Zr", "Zr", "Zr", "Zr", "H", "H", "H", "H", "H"], "cartesian_positions_angstrom": [[0.851, 6.222, -15.374], [6.989, 5.436, -14.366], [0.805, 2.357, -14.298], [5.412, 0.846, -14.169], [3.8, 3.837, -14.166], [2.406, 6.957, -14.148], [5.485, 4.662, -13.218], [6.212, 6.924, -13.214], [1.58, 0.842, -13.188], [7.743, 3.91, -13.104], [0.019, 0.019, -12.072], [6.22, 3.143, -11.862], [1.515, 4.656, -11.844], [3.128, 1.56, -11.914], [4.655, 6.201, -11.97], [5.471, 0.803, -11.296], [2.318, 6.963, -11.282], [3.852, 3.89, -11.288], [0.86, 2.205, -10.784], [6.887, 5.59, -10.748], [-0.002, 3.876, -9.138], [2.583, 5.67, -9.158], [5.166, 2.065, -9.172], [2.416, 1.799, -8.862], [5.316, 5.94, -8.848], [5.761, 3.954, -7.479], [1.982, 3.781, -7.482], [1.952, 7.567, -7.634], [5.781, 0.179, -7.633], [3.87, 3.869, -6.088], [3.866, 0.002, -6.219], [0.004, 3.868, -6.07], [-0.001, 0.001, -6.264], [3.869, 5.804, -4.788], [3.869, 1.935, -4.788], [0.0, 5.804, -4.788], [0.0, 1.935, -4.788], [5.804, 1.935, -3.42], [5.804, 5.804, -3.42], [1.935, 1.935, -3.42], [1.935, 5.804, -3.42], [5.804, 3.869, -2.052], [5.804, 0.0, -2.052], [1.935, 3.869, -2.052], [1.935, 0.0, -2.052], [0.0, 0.0, -0.684], [0.0, 3.869, -0.684], [3.869, 0.0, -0.684], [3.869, 3.869, -0.684], [0.0, 1.935, 0.684], [0.0, 5.804, 0.684], [3.869, 1.935, 0.684], [3.869, 5.804, 0.684], [1.935, 5.804, 2.052], [1.935, 1.935, 2.052], [5.804, 5.804, 2.052], [5.804, 1.935, 2.052], [1.935, 0.0, 3.42], [1.935, 3.869, 3.42], [5.804, 0.0, 3.42], [5.804, 3.869, 3.42], [3.869, 3.869, 4.788], [3.869, 0.0, 4.788], [7.738, 3.869, 4.788], [7.738, 0.0, 4.788], [3.826, 5.772, 6.162], [3.919, 1.953, 6.183], [7.718, 5.778, 6.175], [7.765, 1.948, 6.147], [1.946, 2.03, 7.509], [1.907, 5.77, 7.562], [5.878, 1.842, 7.563], [5.75, 5.756, 7.529], [2.257, 0.055, 8.723], [5.736, 3.804, 8.9], [6.098, 7.619, 8.904], [1.822, 3.913, 9.225], [4.24, 0.42, 10.226], [0.476, 6.699, 10.408], [3.959, 3.24, 10.334], [7.411, 3.815, 10.563], [1.599, 1.596, 10.775], [6.581, 1.079, 11.648], [2.827, 7.117, 11.926], [7.611, 5.386, 12.519], [4.707, 4.019, 12.508], [3.922, 1.633, 12.962], [5.316, 6.437, 13.021], [2.331, 4.781, 13.122], [1.539, 2.378, 13.159], [6.96, 3.165, 13.564], [0.8, 7.742, 13.546], [4.586, 7.834, 14.292], [1.664, 6.138, 14.502], [3.807, 2.14, 14.961], [7.813, 7.478, 15.514], [4.599, 4.044, 15.336], [7.624, 5.454, 15.442], [6.132, 0.852, 15.44], [3.205, 6.91, 15.649], [1.78, 2.348, 15.668], [5.381, 2.418, 16.608], [4.687, 7.819, 16.703], [1.561, 6.164, 16.638], [6.122, 4.709, 16.603], [3.248, 3.215, 16.734], [0.006, 1.597, 16.566], [5.427, 6.2, 17.852], [2.341, 4.696, 17.809], [7.003, 3.152, 17.652], [3.917, 1.607, 17.927], [0.741, 7.75, 17.686], [4.691, 7.759, 18.954], [1.519, 6.246, 18.89], [6.229, 4.629, 18.911], [3.109, 3.172, 18.957], [0.006, 1.593, 18.848], [6.29, 0.776, 20.034], [3.07, 6.976, 20.012], [0.032, 5.445, 20.046], [4.649, 3.953, 20.079], [1.521, 2.365, 20.001], [4.667, 7.755, 21.122], [1.549, 6.245, 21.212], [6.248, 4.65, 21.184], [3.06, 3.159, 21.166], [0.04, 1.564, 21.218]]}}, {"contact_face": "(100)", "contact_strains_percent": [6.5, 4.5], "area_angstrom2": 89.8, "formula": "H40Al48P56Zr45", "electron_barrier_eV": 0.44, "hole_barrier_eV": 1.82, "interface_energy_J_per_m2": -0.38, "rough_electron_barriers_at_the_semiconductors_upper_and_lower_faces_from_the_field_in_its_middle_eV": [0.32, 0.57], "depth_of_the_deepest_atom_whose_bonding_differs_from_the_bulks_angstrom": 4.0, "k_mesh": [4, 4, 1], "largest_force_eV_per_angstrom": 0.111, "relaxation_settled": true, "thickest_mixed_layer_angstrom": 2.9, "contact_atoms": 85, "contact_atoms_over_3.6_angstrom_from_the_semiconductors": 40, "structure_from_the_learned_potential": {"lattice_angstrom": [[3.869, 7.738, 0.0], [-7.738, 7.738, 0.0], [-0.544, -0.384, 36.118]], "species": ["Zr", "Zr", "H", "H", "H", "Zr", "Zr", "H", "Zr", "H", "H", "Zr", "Zr", "H", "Zr", "H", "Zr", "Zr", "H", "P", "H", "P", "P", "Zr", "Zr", "Zr", "Zr", "P", "Zr", "P", "P", "P", "Zr", "Al", "Al", "Al", "Al", "Al", "Al", "P", "P", "P", "P", "P", "P", "Al", "Al", "Al", "Al", "Al", "Al", "P", "P", "P", "P", "P", "P", "Al", "Al", "Al", "Al", "Al", "Al", "P", "P", "P", "P", "P", "P", "Al", "Al", "Al", "Al", "Al", "Al", "P", "P", "P", "P", "P", "P", "Al", "Al", "Al", "Al", "Al", "Al", "P", "P", "P", "P", "P", "P", "Al", "Al", "Al", "Al", "Al", "Al", "P", "P", "P", "P", "P", "P", "Al", "Al", "Al", "Al", "Al", "Al", "P", "P", "P", "P", "P", "P", "Al", "Al", "Al", "Al", "Al", "Al", "Zr", "Zr", "P", "P", "P", "Zr", "Zr", "H", "P", "P", "P", "Zr", "P", "Zr", "Zr", "Zr", "Zr", "H", "H", "Zr", "H", "H", "Zr", "Zr", "Zr", "H", "H", "H", "Zr", "H", "H", "Zr", "Zr", "Zr", "Zr", "Zr", "H", "H", "H", "H", "H", "H", "H", "H", "H", "H", "Zr", "Zr", "Zr", "Zr", "Zr", "Zr", "Zr", "Zr", "Zr", "Zr", "H", "H", "H", "H", "H", "H", "H", "H", "H", "H"], "cartesian_positions_angstrom": [[-1.491, 11.516, -14.581], [0.102, 0.737, -14.612], [-5.501, 8.139, -14.502], [-6.588, 10.347, -14.592], [-3.588, 11.945, -14.526], [-2.455, 5.223, -14.777], [0.748, 6.764, -14.738], [-2.448, 9.599, -14.468], [-4.504, 10.07, -14.37], [-1.282, 2.361, -14.252], [-0.461, 8.428, -14.251], [0.852, 9.758, -13.017], [-5.046, 6.661, -12.94], [-6.946, 7.225, -12.9], [0.233, 3.624, -13.061], [-2.3, 12.599, -12.991], [-2.091, 8.101, -13.016], [-4.323, 13.143, -12.945], [-3.548, 6.888, -14.277], [2.233, 7.654, -12.9], [-5.476, 11.468, -12.616], [-0.844, 5.88, -12.944], [-4.341, 9.042, -11.931], [-2.097, 10.986, -11.618], [-7.479, 8.512, -11.31], [-2.624, 4.874, -11.482], [0.632, 6.771, -11.141], [-4.918, 5.447, -10.602], [-5.053, 11.185, -10.609], [-0.675, 8.987, -10.864], [-1.328, 2.783, -11.112], [-4.466, 13.843, -10.298], [-3.98, 7.71, -9.782], [-2.199, 9.879, -8.959], [-1.241, 1.926, -8.804], [-1.354, 5.906, -9.034], [-2.533, 13.449, -8.843], [-6.322, 9.454, -8.774], [1.438, 5.833, -8.602], [-2.024, 7.816, -7.653], [-1.854, 3.932, -7.634], [-5.757, 7.584, -7.493], [1.896, 7.826, -7.454], [-5.765, 11.51, -7.599], [-1.934, 11.638, -7.44], [-0.019, 0.001, -6.128], [0.005, 3.86, -6.177], [-0.064, 7.77, -6.164], [0.09, 11.622, -6.186], [-3.833, 7.721, -6.119], [-3.874, 11.589, -6.128], [0.0, 1.935, -4.788], [0.0, 5.804, -4.788], [0.0, 9.673, -4.788], [-3.869, 5.804, -4.788], [-3.869, 9.673, -4.788], [-3.869, 13.542, -4.788], [-5.804, 5.804, -3.42], [-5.804, 9.673, -3.42], [1.935, 5.804, -3.42], [1.935, 9.673, -3.42], [-1.935, 5.804, -3.42], [-1.935, 9.673, -3.42], [-5.804, 7.738, -2.052], [-5.804, 11.608, -2.052], [1.935, 7.738, -2.052], [-1.935, 3.869, -2.052], [-1.935, 7.738, -2.052], [-1.935, 11.608, -2.052], [0.0, 11.608, -0.684], [-3.869, 7.738, -0.684], [-3.869, 11.608, -0.684], [0.0, 0.0, -0.684], [0.0, 3.869, -0.684], [0.0, 7.738, -0.684], [-3.869, 5.804, 0.684], [-3.869, 9.673, 0.684], [-3.869, 13.542, 0.684], [0.0, 1.935, 0.684], [0.0, 5.804, 0.684], [0.0, 9.673, 0.684], [1.935, 9.673, 2.052], [-1.935, 5.804, 2.052], [-1.935, 9.673, 2.052], [-1.935, 13.542, 2.052], [-5.804, 9.673, 2.052], [1.935, 5.804, 2.052], [-1.935, 3.869, 3.42], [-1.935, 7.738, 3.42], [-1.935, 11.608, 3.42], [-5.804, 7.738, 3.42], [-5.804, 11.608, 3.42], [1.935, 7.738, 3.42], [0.0, 0.0, 4.788], [0.0, 3.869, 4.788], [0.0, 7.738, 4.788], [-3.869, 3.869, 4.788], [-3.869, 7.738, 4.788], [-3.869, 11.608, 4.788], [-0.033, 1.923, 6.165], [-0.024, 5.807, 6.15], [0.034, 9.682, 6.215], [-3.951, 5.803, 6.158], [-3.842, 9.676, 6.137], [-3.826, 13.538, 6.209], [-5.796, 9.613, 7.414], [1.929, 5.815, 7.482], [-2.01, 5.803, 7.448], [-1.939, 9.679, 7.524], [-1.9, 2.008, 7.63], [-5.788, 5.801, 7.678], [-5.771, 11.51, 8.78], [-2.062, 7.714, 8.853], [1.977, 7.728, 8.917], [-1.755, 4.011, 8.947], [-1.867, 11.511, 9.032], [-5.631, 7.859, 9.002], [-3.895, 12.361, 9.91], [-0.092, 7.412, 10.015], [-3.755, 14.883, 10.043], [0.197, 11.162, 10.147], [0.626, 4.614, 10.492], [-3.743, 7.319, 10.524], [-5.848, 9.567, 11.256], [-1.863, 5.227, 11.623], [0.065, 9.21, 11.575], [-0.508, 2.906, 11.71], [-4.892, 12.003, 12.047], [-1.975, 11.093, 12.06], [1.665, 6.869, 12.113], [-2.207, 13.059, 12.459], [-7.248, 7.669, 12.42], [-3.612, 9.006, 12.382], [-3.638, 4.43, 13.252], [-4.738, 6.743, 13.208], [-0.36, 6.156, 13.464], [-2.23, 2.318, 13.563], [-1.452, 8.38, 13.598], [0.82, 3.968, 13.659], [-3.682, 13.21, 13.885], [-0.91, 3.608, 14.804], [-5.324, 7.99, 14.881], [-4.333, 9.893, 14.88], [-6.4, 10.262, 15.037], [-2.252, 9.537, 15.122], [-7.41, 8.404, 15.05], [-2.064, 5.306, 15.166], [-1.26, 11.442, 15.214], [2.091, 8.828, 15.145], [-3.389, 11.74, 15.273], [3.184, 6.547, 15.335], [1.183, 6.969, 15.367], [-3.347, 3.285, 18.383], [-1.386, 7.081, 18.365], [-4.185, 12.876, 16.878], [1.246, 9.873, 16.809], [-5.004, 6.767, 16.628], [0.484, 3.598, 16.743], [-1.899, 8.365, 16.802], [-0.878, 10.237, 16.849], [-3.168, 14.88, 16.702], [-1.623, 4.053, 16.778], [-3.999, 8.713, 16.631], [1.454, 5.502, 16.793], [-2.029, 12.596, 16.828], [-0.486, 1.749, 16.716], [-2.884, 6.446, 16.704], [-5.126, 10.973, 16.703], [0.235, 8.029, 16.828], [-1.559, 11.403, 18.461], [-0.048, 0.458, 18.286], [-2.35, 5.207, 18.332], [-4.681, 9.764, 18.335], [0.738, 6.676, 18.348], [-4.432, 12.817, 19.912], [1.013, 9.744, 19.963], [-5.224, 6.724, 19.976], [0.26, 3.489, 19.816], [-2.113, 8.238, 19.98], [-1.116, 10.08, 20.004], [-3.491, 14.73, 19.917], [-1.862, 3.868, 19.91], [-4.276, 8.608, 20.044], [1.197, 5.37, 19.889], [-2.321, 12.533, 20.007], [-0.794, 1.585, 19.852], [-3.147, 6.31, 19.887], [-5.406, 10.867, 19.946], [0.013, 7.818, 19.922]]}, "structure_relaxed_in_r2scan": {"lattice_angstrom": [[3.869, 7.738, 0.0], [-7.738, 7.738, 0.0], [-0.652, -0.494, 36.084]], "species": ["Zr", "Zr", "H", "H", "H", "Zr", "Zr", "H", "Zr", "H", "H", "Zr", "Zr", "H", "Zr", "H", "Zr", "Zr", "H", "P", "H", "P", "P", "Zr", "Zr", "Zr", "Zr", "P", "Zr", "P", "P", "P", "Zr", "Al", "Al", "Al", "Al", "Al", "Al", "P", "P", "P", "P", "P", "P", "Al", "Al", "Al", "Al", "Al", "Al", "P", "P", "P", "P", "P", "P", "Al", "Al", "Al", "Al", "Al", "Al", "P", "P", "P", "P", "P", "P", "Al", "Al", "Al", "Al", "Al", "Al", "P", "P", "P", "P", "P", "P", "Al", "Al", "Al", "Al", "Al", "Al", "P", "P", "P", "P", "P", "P", "Al", "Al", "Al", "Al", "Al", "Al", "P", "P", "P", "P", "P", "P", "Al", "Al", "Al", "Al", "Al", "Al", "P", "P", "P", "P", "P", "P", "Al", "Al", "Al", "Al", "Al", "Al", "Zr", "Zr", "P", "P", "P", "Zr", "Zr", "H", "P", "P", "P", "Zr", "P", "Zr", "Zr", "Zr", "Zr", "H", "H", "Zr", "H", "H", "Zr", "Zr", "Zr", "H", "H", "H", "Zr", "H", "H", "Zr", "Zr", "Zr", "Zr", "Zr", "H", "H", "H", "H", "H", "H", "H", "H", "H", "H", "Zr", "Zr", "Zr", "Zr", "Zr", "Zr", "Zr", "Zr", "Zr", "Zr", "H", "H", "H", "H", "H", "H", "H", "H", "H", "H"], "cartesian_positions_angstrom": [[-1.551, 11.436, -14.676], [0.055, 0.659, -14.675], [-5.539, 8.07, -14.624], [-6.613, 10.268, -14.632], [-3.626, 11.9, -14.583], [-2.548, 5.198, -14.896], [0.735, 6.771, -14.758], [-2.493, 9.538, -14.578], [-4.547, 10.003, -14.443], [-1.343, 2.348, -14.303], [-0.474, 8.413, -14.317], [0.748, 9.696, -13.073], [-5.048, 6.616, -13.106], [-6.944, 7.129, -12.986], [0.282, 3.541, -13.049], [-2.279, 12.566, -13.076], [-2.155, 8.024, -13.159], [-4.336, 13.112, -13.004], [-3.522, 6.926, -14.424], [2.23, 7.645, -12.859], [-5.394, 11.351, -12.856], [-0.883, 5.767, -13.101], [-4.426, 8.967, -12.037], [-2.116, 11.022, -11.654], [-7.185, 8.492, -11.425], [-2.599, 4.796, -11.557], [0.524, 6.647, -11.258], [-4.861, 5.565, -10.657], [-5.108, 11.158, -10.762], [-0.803, 8.873, -10.942], [-1.294, 2.686, -11.147], [-4.383, 13.78, -10.344], [-3.182, 7.63, -10.229], [-2.259, 9.909, -8.922], [-1.172, 1.955, -8.875], [-1.232, 5.785, -8.989], [-2.447, 13.525, -8.878], [-6.205, 9.451, -8.769], [1.559, 5.848, -8.695], [-1.99, 7.776, -7.655], [-1.837, 3.887, -7.615], [-5.821, 7.601, -7.427], [1.92, 7.851, -7.512], [-5.761, 11.527, -7.585], [-1.935, 11.676, -7.466], [-0.04, -0.002, -6.121], [0.025, 3.862, -6.173], [-0.038, 7.775, -6.204], [0.085, 11.62, -6.193], [-3.842, 7.716, -6.16], [-3.873, 11.597, -6.136], [0.0, 1.935, -4.788], [0.0, 5.804, -4.788], [0.0, 9.673, -4.788], [-3.869, 5.804, -4.788], [-3.869, 9.673, -4.788], [-3.869, 13.542, -4.788], [-5.804, 5.804, -3.42], [-5.804, 9.673, -3.42], [1.935, 5.804, -3.42], [1.935, 9.673, -3.42], [-1.935, 5.804, -3.42], [-1.935, 9.673, -3.42], [-5.804, 7.738, -2.052], [-5.804, 11.608, -2.052], [1.935, 7.738, -2.052], [-1.935, 3.869, -2.052], [-1.935, 7.738, -2.052], [-1.935, 11.608, -2.052], [0.0, 11.608, -0.684], [-3.869, 7.738, -0.684], [-3.869, 11.608, -0.684], [0.0, 0.0, -0.684], [0.0, 3.869, -0.684], [0.0, 7.738, -0.684], [-3.869, 5.804, 0.684], [-3.869, 9.673, 0.684], [-3.869, 13.542, 0.684], [0.0, 1.935, 0.684], [0.0, 5.804, 0.684], [0.0, 9.673, 0.684], [1.935, 9.673, 2.052], [-1.935, 5.804, 2.052], [-1.935, 9.673, 2.052], [-1.935, 13.542, 2.052], [-5.804, 9.673, 2.052], [1.935, 5.804, 2.052], [-1.935, 3.869, 3.42], [-1.935, 7.738, 3.42], [-1.935, 11.608, 3.42], [-5.804, 7.738, 3.42], [-5.804, 11.608, 3.42], [1.935, 7.738, 3.42], [0.0, 0.0, 4.788], [0.0, 3.869, 4.788], [0.0, 7.738, 4.788], [-3.869, 3.869, 4.788], [-3.869, 7.738, 4.788], [-3.869, 11.608, 4.788], [-0.015, 1.934, 6.155], [-0.057, 5.809, 6.137], [0.038, 9.694, 6.197], [-3.948, 5.804, 6.153], [-3.819, 9.678, 6.146], [-3.787, 13.545, 6.186], [-5.781, 9.619, 7.428], [1.935, 5.854, 7.394], [-2.03, 5.793, 7.486], [-1.908, 9.678, 7.56], [-1.896, 2.036, 7.609], [-5.768, 5.79, 7.701], [-5.774, 11.589, 8.67], [-2.033, 7.703, 8.849], [1.978, 7.751, 8.818], [-1.82, 3.996, 8.992], [-1.815, 11.528, 9.078], [-5.622, 7.845, 9.0], [-3.93, 12.362, 9.883], [-0.041, 7.38, 9.996], [-3.794, 14.905, 10.02], [0.213, 11.11, 10.306], [0.703, 4.551, 10.48], [-3.7, 7.27, 10.525], [-5.833, 9.404, 11.316], [-1.759, 5.179, 11.648], [0.058, 9.112, 11.568], [-0.44, 2.819, 11.64], [-4.894, 11.854, 12.018], [-2.138, 11.007, 11.976], [1.703, 6.714, 12.143], [-2.27, 13.034, 12.305], [-7.356, 7.601, 12.43], [-3.606, 8.891, 12.406], [-3.664, 4.277, 13.076], [-4.773, 6.643, 13.151], [-0.33, 6.088, 13.518], [-2.133, 2.205, 13.464], [-1.453, 8.306, 13.574], [0.815, 3.863, 13.646], [-3.641, 13.077, 13.827], [-0.925, 3.454, 14.78], [-5.324, 7.911, 14.81], [-4.354, 9.834, 14.837], [-6.413, 10.168, 15.029], [-2.271, 9.455, 15.063], [-7.394, 8.326, 15.012], [-2.094, 5.168, 15.056], [-1.239, 11.389, 15.093], [2.097, 8.707, 15.071], [-3.378, 11.64, 15.233], [3.212, 6.446, 15.267], [1.22, 6.836, 15.38], [-3.408, 3.137, 18.275], [-1.469, 6.925, 18.263], [-4.108, 12.797, 16.831], [1.231, 9.776, 16.706], [-4.985, 6.676, 16.518], [0.524, 3.554, 16.742], [-1.897, 8.248, 16.721], [-0.902, 10.127, 16.737], [-3.15, 14.792, 16.672], [-1.641, 3.932, 16.713], [-3.994, 8.622, 16.559], [1.525, 5.398, 16.803], [-2.004, 12.494, 16.74], [-0.474, 1.699, 16.657], [-2.887, 6.336, 16.605], [-5.089, 10.908, 16.656], [0.194, 7.944, 16.786], [-1.598, 11.266, 18.373], [-0.188, 0.354, 18.216], [-2.443, 5.042, 18.225], [-4.744, 9.651, 18.266], [0.66, 6.571, 18.309], [-4.617, 12.628, 19.816], [0.85, 9.57, 19.872], [-5.418, 6.525, 19.763], [0.096, 3.353, 19.734], [-2.291, 8.044, 19.847], [-1.252, 9.859, 19.889], [-3.653, 14.549, 19.807], [-2.0, 3.696, 19.822], [-4.451, 8.399, 19.902], [1.046, 5.217, 19.826], [-2.531, 12.371, 19.874], [-0.938, 1.459, 19.792], [-3.312, 6.167, 19.708], [-5.585, 10.723, 19.838], [-0.165, 7.698, 19.836]]}}], "notes_on_the_results": {"notes": ["in cells 1 and 2 the two interfaces together are rich in the semiconductor's anions, as the search could choose among a face's endings and add atoms; a real contact with fewer to draw on could have another barrier", "the chemical potentials given are in the middle of the range that the two crystals allow; the search could add or remove atoms at those, as if from a reservoir, and the interface energy includes what that gained; had the two crystals been their only source, with pure elements left over, the same cells would give about 0.5 J/m², or less if those elements reacted in turn", "in all of its cells the two crystals have mixed, so the interface isn't abrupt: the barrier there is that of the mixed layer found, and not of the contact's own crystal and face, and the interface energy includes the heat of that reaction, as far as this thin cell and short search let it go"]}, "run_times": ["structure search with the learned potential PET-MAD, 5 runs (127 to 201 atoms): 601 to 917 s each on 16 vCPUs (AMD EPYC, Intel Xeon).", "r²SCAN relaxation in our DFT code, 2 runs (127 to 189 atoms): 102 to 635 s each on 16 vCPUs (AMD EPYC, Intel Xeon).", "r²SCAN single point in our DFT code (127 atoms): 205 s on 16 vCPUs (AMD EPYC).", "r²SCAN single point in our DFT code (189 atoms): 137 s on 16 vCPUs (AMD EPYC)."]}